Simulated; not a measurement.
{"material": "amorphous SiO₂/largely crystalline HfO₂ with an oxide layer of 75% Nb and 25% Te", "family": "dipole layers between amorphous silica and largely crystalline hafnia", "design": {"dopant": "Te", "codopant": "Nb", "share": 75}, "added_cations_1e14_per_cm2": {"Nb": 5.44, "Te": 1.81}, "method": "Learned potentials made this structure. NEP89 quenched the two films, and PET-MAD relaxed them, and then, with every mass set to 25 u, melted the middle of the stack at 5000 K, held it at 3200 K for 4.5 ps, cooled it to 1400 K in 9 ps and then to 100 K, and relaxed it. r²SCAN at 500 eV (PAW, Γ point, dipole correction) then relaxed it for up to 12 steps, towards 0.12 eV/Å. Atoms tagged 0 stayed where the potentials put them, and those tagged 2 moved as one body. The undoped stacks' and crystalline oxides' values were calculated beforehand in the DFT code, with the same PAW files. A threshold shift is the vacuum step of a blank, which is the same stack with a layer of HfO₂, less this stack's.", "check_against_measurements": "This method missed its check: for six elements, differences between mean shifts were 0.32 V off, where 0.25 was allowed and predicting no change gives 0.44. That supports a large change's direction, and not its size. The other quantities are unchecked. No measured shift was compared for Nb. No measured shift was compared for Te.", "limits": "There is no silicon channel, gate metal or fixed charge, and the layer was put at the interface by hand. The potentials have no explicit long-range electrostatics. PET-MAD's energies favour large dipoles more than r²SCAN's do, so it probably exaggerates differences between layers. The slab's free faces can set its gap. The melt's height is fixed by an assumed volume for each oxide, which the added thickness mostly repeats.", "note": "This is one small glass. Its step scatters from glass to glass by 0.6 to 1.2 V, depending on the layer, so only the mean of many is a prediction. A state's shares are as the DFT code divides it among the atoms, and another division would give other shares.", "zero_of_the_shifts": "The blank only adds HfO₂ to HfO₂, which should shift nothing, yet its vacuum step lies 0.26 ± 0.05 V from that of the stack with no layer, for an unknown cause. So the zero of these shifts is unsure by about that much, and those from the blank were mostly more negative than the measured ones.", "threshold_shift_of_all_cells_V": {"mean": -0.487, "standard_error": 0.064, "cells": 126, "mean_from_the_stack_with_no_layer": -0.21}, "r2SCAN": {"vacuum_step_hafnia_less_silica_eV": -0.472, "slab_gap_eV": 3.403, "highest_filled_state_shares": {"Si": 0.0, "O": 0.95, "Hf": 0.04, "Nb": 0.0, "Te": 0.0}, "lowest_empty_state_shares": {"Si": 0.01, "O": 0.38, "Hf": 0.02, "Nb": 0.31, "Te": 0.28}, "threshold_shift_V": -1.311, "largest_force_left_eV_per_angstrom": 0.105, "dopants": {"Nb": {"effective_coordination_number": 4.73, "oxygen_bond_angstrom": 1.916, "share_of_its_oxygens_on_Si": 0.25, "share_of_its_oxygens_on_Hf": 0.57}, "Te": {"effective_coordination_number": 3.2, "oxygen_bond_angstrom": 1.906, "share_of_its_oxygens_on_Si": 0.29, "share_of_its_oxygens_on_Hf": 0.43}}, "Si_O_Si_bridges": 42, "oxygens_on_one_Si": 12, "O_O_bonds": 0}, "structure_from_the_learned_potentials": {"cell_angstrom": [10.5, 10.5, 30.0], "elements": "Si Si Si O O Si O Si O O O O O Si O Si O Si O O O Si O O Si O O O O O Si Si Si O Si Si O Si O O O O Si O Si O O O O O Si Si O O O Si Si O O O Si O O Si O O O O O O O O O O Hf O Hf Hf Hf O O Hf O O O O O O Hf Hf O Hf Hf O O Hf Hf O O Hf Hf Hf O O O Hf O Hf O Hf Hf O O O O O Hf O O Hf O O O O O O O O O O Hf O O O O O Hf O O Hf O O O Hf O O Nb O O O O Te Nb Nb O Nb O O O Nb O O O O O O Te O O O Nb", "tags": "011111111000010101011101111100100011001111100111110000000001000010010111211122221121122112212122121221212111221211121122111121211211222121222221111111111111111111111111111", "positions_angstrom": [[6.223, 4.49, 6.671], [6.006, 4.305, 9.786], [8.418, 2.581, 10.562], [3.361, 2.631, 12.317], [1.118, 3.554, 16.612], [1.808, 5.858, 10.5], [1.065, 5.003, 9.343], [0.179, 9.352, 13.353], [9.825, 10.273, 14.398], [4.187, 0.811, 6.021], [7.568, 8.087, 6.122], [6.368, 3.982, 8.199], [7.666, 4.291, 5.923], [3.806, 7.839, 11.212], [9.73, 7.758, 7.604], [4.311, 1.361, 12.079], [4.166, 2.169, 8.215], [7.205, 0.804, 12.356], [9.373, 4.705, 7.858], [5.902, 3.332, 15.124], [3.684, 0.172, 12.948], [2.916, 10.357, 14.353], [4.89, 8.663, 6.476], [1.659, 9.415, 13.965], [1.55, 7.3, 17.872], [6.325, 5.831, 10.094], [7.959, 7.588, 10.85], [7.087, 10.421, 10.972], [3.679, 10.112, 8.314], [10.27, 10.38, 7.331], [7.491, 0.157, 9.408], [9.988, 9.17, 8.345], [6.169, 7.696, 6.931], [6.127, 0.39, 8.496], [6.529, 7.4, 10.069], [3.704, 4.179, 11.979], [9.416, 6.224, 5.574], [9.2, 7.764, 6.069], [7.09, 3.457, 10.613], [2.21, 4.834, 11.704], [2.755, 9.024, 10.867], [0.314, 9.604, 11.696], [1.198, 8.75, 10.59], [8.571, 9.499, 9.022], [10.389, 3.931, 8.87], [5.336, 8.187, 10.82], [9.761, 3.414, 10.257], [8.333, 1.537, 9.337], [3.262, 6.599, 10.26], [7.373, 10.424, 13.666], [9.216, 4.729, 6.227], [3.746, 9.859, 6.694], [6.428, 7.874, 8.555], [5.076, 3.48, 6.066], [2.205, 9.547, 6.154], [0.645, 10.102, 5.998], [0.906, 2.618, 6.328], [0.977, 9.071, 8.965], [0.717, 1.18, 5.526], [4.581, 4.077, 10.567], [3.995, 2.358, 6.595], [5.842, 6.102, 6.633], [2.51, 2.918, 6.202], [4.596, 0.791, 8.977], [4.349, 0.921, 10.531], [0.59, 2.769, 7.948], [10.373, 3.712, 5.652], [0.83, 7.146, 10.872], [10.183, 8.895, 5.303], [4.021, 9.438, 15.136], [5.837, 1.659, 12.509], [3.821, 7.617, 12.81], [9.762, 4.538, 22.875], [3.054, 10.081, 18.947], [7.743, 4.69, 19.122], [6.78, 5.422, 16.243], [1.014, 0.403, 23.168], [6.262, 8.311, 24.265], [2.758, 3.065, 24.267], [6.262, 9.785, 22.876], [6.185, 8.483, 18.793], [9.757, 1.998, 20.65], [6.262, 1.813, 22.682], [8.239, 6.728, 18.729], [1.815, 1.832, 18.893], [4.51, 1.768, 24.64], [1.012, 1.773, 24.64], [6.332, 0.448, 19.096], [6.295, 1.874, 20.522], [9.762, 3.067, 24.268], [2.764, 9.788, 22.882], [7.534, 7.271, 16.881], [6.259, 3.063, 24.267], [4.653, 5.77, 21.152], [1.012, 7.021, 24.641], [9.765, 8.316, 24.269], [2.875, 6.401, 20.527], [2.762, 1.815, 22.682], [2.892, 7.246, 18.771], [4.512, 0.401, 23.167], [4.51, 5.65, 23.161], [7.492, 3.323, 16.31], [6.265, 7.061, 22.678], [4.585, 2.876, 20.22], [8.008, 1.768, 24.639], [9.685, 7.122, 20.366], [4.494, 8.234, 20.697], [2.396, 2.638, 20.617], [8.013, 7.018, 24.634], [1.011, 5.654, 23.165], [6.277, 7.093, 20.462], [1.008, 4.215, 24.694], [5.913, 5.585, 19.032], [0.942, 6.231, 21.076], [8.954, 4.243, 17.565], [4.511, 4.209, 24.688], [0.031, 5.39, 16.548], [8.0, 3.114, 20.397], [9.768, 1.817, 22.684], [2.763, 8.314, 24.267], [9.609, 0.826, 19.007], [6.855, 8.76, 15.531], [1.158, 8.849, 17.74], [8.037, 0.611, 21.051], [8.01, 4.211, 24.69], [7.91, 8.361, 20.756], [9.764, 9.788, 22.881], [0.29, 6.451, 18.55], [6.498, 3.26, 18.18], [6.261, 4.535, 22.875], [8.131, 9.78, 19.339], [9.151, 6.746, 16.041], [4.514, 7.016, 24.634], [2.761, 7.065, 22.68], [9.773, 7.067, 22.681], [4.731, 0.438, 21.048], [8.011, 5.65, 23.163], [8.028, 5.764, 20.973], [2.759, 4.537, 22.879], [8.012, 0.4, 23.168], [4.514, 9.458, 24.692], [8.011, 9.46, 24.693], [1.014, 9.463, 24.697], [4.51, 4.073, 18.491], [2.828, 4.532, 19.61], [8.849, 3.544, 14.795], [8.629, 6.85, 12.474], [0.63, 3.415, 20.828], [0.799, 0.639, 17.092], [4.04, 4.866, 16.603], [4.398, 4.83, 13.29], [10.188, 3.822, 13.531], [4.716, 9.71, 19.574], [0.93, 10.394, 18.826], [4.978, 6.986, 15.157], [2.098, 2.058, 16.866], [8.465, 1.837, 12.021], [1.642, 6.541, 16.469], [10.153, 9.003, 19.781], [5.087, 5.027, 15.147], [7.181, 6.768, 13.431], [0.482, 5.161, 14.503], [9.877, 7.928, 13.376], [3.814, 2.462, 17.471], [7.805, 1.285, 16.16], [9.238, 5.045, 12.365], [5.257, 8.427, 14.024], [2.557, 1.207, 15.147], [8.501, 9.312, 17.27], [1.016, 0.742, 20.943], [8.234, 10.162, 15.508]]}, "structure_after_r2SCAN": {"cell_angstrom": [10.5, 10.5, 30.0], "elements": "Si Si Si O O Si O Si O O O O O Si O Si O Si O O O Si O O Si O O O O O Si Si Si O Si Si O Si O O O O Si O Si O O O O O Si Si O O O Si Si O O O Si O O Si O O O O O O O O O O Hf O Hf Hf Hf O O Hf O O O O O O Hf Hf O Hf Hf O O Hf Hf O O Hf Hf Hf O O O Hf O Hf O Hf Hf O O O O O Hf O O Hf O O O O O O O O O O Hf O O O O O Hf O O Hf O O O Hf O O Nb O O O O Te Nb Nb O Nb O O O Nb O O O O O O Te O O O Nb", "tags": "011111111000010101011101111100100011001111100111110000000001000010010111211122221121122112212122121221212111221211121122111121211211222121222221111111111111111111111111111", "positions_angstrom": [[6.223, 4.49, 6.671], [5.985, 4.262, 9.774], [8.404, 2.554, 10.53], [3.374, 2.502, 12.323], [1.262, 3.264, 16.436], [1.857, 5.794, 10.471], [1.075, 4.981, 9.313], [0.256, 9.198, 13.278], [9.953, 10.17, 14.295], [4.187, 0.811, 6.021], [7.568, 8.087, 6.122], [6.368, 3.982, 8.199], [7.666, 4.291, 5.923], [3.852, 7.746, 11.187], [9.73, 7.758, 7.604], [4.346, 1.244, 12.083], [4.166, 2.169, 8.215], [7.239, 0.713, 12.322], [9.373, 4.705, 7.858], [6.053, 3.101, 14.86], [3.776, -0.04, 12.841], [3.005, 10.097, 14.229], [4.89, 8.663, 6.476], [1.75, 9.146, 13.852], [1.772, 6.926, 17.592], [6.205, 5.802, 10.075], [8.01, 7.442, 10.778], [7.091, 10.364, 10.93], [3.679, 10.112, 8.314], [10.27, 10.38, 7.331], [7.485, 0.146, 9.383], [9.988, 9.17, 8.345], [6.169, 7.696, 6.931], [6.127, 0.39, 8.496], [6.544, 7.347, 10.055], [3.716, 4.038, 11.913], [9.416, 6.224, 5.574], [9.2, 7.764, 6.069], [7.105, 3.47, 10.612], [2.23, 4.712, 11.634], [2.808, 8.93, 10.815], [0.364, 9.536, 11.65], [1.248, 8.688, 10.556], [8.571, 9.499, 9.022], [10.389, 3.931, 8.87], [5.376, 8.153, 10.824], [9.762, 3.366, 10.229], [8.304, 1.537, 9.29], [3.312, 6.509, 10.218], [7.474, 10.266, 13.567], [9.216, 4.729, 6.227], [3.746, 9.859, 6.694], [6.428, 7.874, 8.555], [5.076, 3.48, 6.066], [2.205, 9.547, 6.154], [0.645, 10.102, 5.998], [0.906, 2.618, 6.328], [0.977, 9.071, 8.965], [0.717, 1.18, 5.526], [4.559, 3.928, 10.492], [3.995, 2.358, 6.595], [5.842, 6.102, 6.633], [2.51, 2.918, 6.202], [4.596, 0.791, 8.977], [4.366, 0.893, 10.519], [0.59, 2.769, 7.948], [10.373, 3.712, 5.652], [0.888, 7.083, 10.844], [10.183, 8.895, 5.303], [4.116, 9.219, 15.046], [5.869, 1.554, 12.51], [3.858, 7.452, 12.768], [9.976, 4.081, 22.592], [3.274, 9.69, 18.664], [7.954, 4.297, 18.867], [6.928, 5.133, 16.035], [1.227, -0.054, 22.884], [6.476, 7.855, 23.981], [2.972, 2.608, 23.984], [6.476, 9.328, 22.592], [6.442, 8.057, 18.501], [9.986, 1.601, 20.39], [6.476, 1.356, 22.399], [8.462, 6.339, 18.486], [2.038, 1.438, 18.666], [4.724, 1.311, 24.357], [1.226, 1.316, 24.357], [6.554, 0.037, 18.82], [6.52, 1.448, 20.252], [9.976, 2.61, 23.984], [2.977, 9.331, 22.598], [7.671, 6.968, 16.701], [6.473, 2.607, 23.983], [4.86, 5.356, 20.866], [1.226, 6.564, 24.357], [9.979, 7.859, 23.986], [3.075, 5.976, 20.247], [2.976, 1.359, 22.398], [3.109, 6.831, 18.495], [4.726, -0.056, 22.883], [4.724, 5.193, 22.877], [7.65, 3.046, 16.04], [6.479, 6.605, 22.395], [4.827, 2.476, 19.969], [8.222, 1.312, 24.355], [9.906, 6.712, 20.109], [4.725, 7.836, 20.406], [2.646, 2.222, 20.385], [8.227, 6.562, 24.35], [1.225, 5.198, 22.881], [6.494, 6.685, 20.202], [1.222, 3.758, 24.41], [6.137, 5.205, 18.767], [1.153, 5.791, 20.79], [9.13, 3.909, 17.291], [4.724, 3.753, 24.405], [0.184, 5.09, 16.295], [8.224, 2.68, 20.1], [9.982, 1.361, 22.4], [2.977, 7.857, 23.984], [9.827, 0.422, 18.754], [6.978, 8.509, 15.384], [1.368, 8.472, 17.487], [8.255, 0.193, 20.779], [8.224, 3.754, 24.406], [8.131, 7.944, 20.515], [9.978, 9.331, 22.597], [0.509, 6.076, 18.27], [6.697, 2.9, 17.905], [6.475, 4.078, 22.592], [8.37, 9.378, 19.124], [9.274, 6.429, 15.801], [4.727, 6.56, 24.35], [2.975, 6.608, 22.397], [9.987, 6.61, 22.398], [4.939, 0.011, 20.752], [8.225, 5.193, 22.879], [8.249, 5.336, 20.703], [2.973, 4.081, 22.595], [8.226, -0.057, 22.884], [4.728, 9.001, 24.408], [8.225, 9.003, 24.409], [1.228, 9.007, 24.414], [4.729, 3.684, 18.255], [3.04, 4.107, 19.368], [9.064, 3.288, 14.577], [8.691, 6.673, 12.395], [0.879, 2.982, 20.609], [1.01, 0.293, 16.861], [4.189, 4.567, 16.427], [4.489, 4.71, 13.149], [10.361, 3.586, 13.285], [4.937, 9.296, 19.27], [1.152, 10.003, 18.576], [5.093, 6.766, 15.094], [2.252, 1.775, 16.673], [8.471, 1.776, 11.965], [1.82, 6.215, 16.17], [10.376, 8.59, 19.533], [5.23, 4.791, 14.986], [7.232, 6.506, 13.321], [0.721, 4.85, 14.266], [9.888, 7.812, 13.297], [4.009, 2.116, 17.208], [7.919, 1.015, 16.045], [9.365, 4.909, 12.276], [5.343, 8.197, 13.958], [2.634, 0.986, 14.93], [8.715, 8.976, 17.045], [1.228, 0.294, 20.667], [8.36, 9.914, 15.372]]}, "run_times": ["melt and quench of 2 cells with the learned potential PET-MAD, 64 runs (171 atoms): 3,088 to 7,959 s each on 4 vCPUs (AMD EPYC, Intel Xeon).", "r²SCAN relaxation, 128 runs (171 atoms): 127 to 1,144 s each on 16 vCPUs (AMD EPYC, Intel Xeon).", "HSE06 single point, 4 runs (171 atoms): 452 to 833 s each on 16 vCPUs (AMD EPYC, Intel Xeon)."]}